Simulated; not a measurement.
{"material": "amorphous Si₅₈C₁₉H₁₆O₇ at 2.481 g/cm³", "nominal_atomic_percent": {"C": 19.0, "H": 16.0, "O": 7.0, "Si": 58.0}, "how_its_cells_were_made": "Learned potentials (NEPs) cooled 6 melts of about 114 atoms (starting temperature 3300 to 3500 K) at 7.2 to 29 K/ps, at the stated density. Of several coolings of each, the amorphous one of lowest energy was annealed by the learned potential PET-MAD. The amorphous ones were 2 from NEP89 and 2 from the NEP fitted to PBEsol. VASP, in r²SCAN+rVV10 without spin, then relaxed each glass's atoms at 0 K. Springs hindered gas molecules from forming while it was hot, and O from bonding to C or H. The density is an input. So fast a quench leaves far more dangling bonds than a real film has, and the composition may really crystallise or unmix.", "cells": 4, "density": {"method": "It's an input.", "g_per_cm3": 2.48}, "pressure": {"method": "The static pressure at that density, in r²SCAN+rVV10 by our DFT code.", "known_error": "It was within 1.5 GPa of VASP's in 19 films. It depends on the quench, and isn't a prediction of a deposited film's stress.", "gpa": 2.1}, "thermal_conductivity": {"method": "Calculated by the harmonic theory of Allen and Feldman, in r²SCAN+rVV10 without spin, by our plane-wave PAW DFT code. That relaxed each cell's atoms again at its volume, to 0.003 eV/Å, and found its force constants by perturbation theory, at 500 eV and the k-point (¼, ¼, ¼). They were interpolated to 4×4×4 wavevectors, with the long-ranged forces of the Born charges. Those forces are left out in cells 2, 3 and 4, where the filled and empty levels at that k-point, which may be a defect's, lie within 0.5 eV, and the levels there are smeared by 0.05 eV. A mode's diffusivity sums its couplings to the others by the heat flux, and we gave that sum's delta function a Gaussian's standard deviation of 1.3 to 1.4 meV, which is four spacings of the lower half of the modes. The modes have Bose–Einstein statistics, and the structure is frozen at every temperature. Anharmonicity, the long free paths of sound waves, any electrons' heat and a film's interfaces are left out.", "known_error": "It failed its check, and can read far too low. For 17 films of silicon nitride, silicon and carbon at room temperature, it gave a median 0.7 of the measured value, and 0.4 to 1.0 for eight in ten. It told them apart no better than one constant does. Hydrogenated silicon came out at a third of the measured value, and a bulk diamond-like carbon at under a tenth. Three carbon films read 0.8 to 1.5 at room temperature, and 0.4 to 0.9 at 100 K.", "numerical_tests": "In tests on ten networks' cells, more k-points moved the value at 300 K by 1% or less, and the Born charges' forces by up to 3%. Twice the atoms raised silicon's by 11%. VASP's force constants, with our own sum, agreed within about 1% in one cell.", "cautions": ["Some of these results are doubtful; see the notes after them."], "at_300_k_w_per_m_k": 0.756, "its_standard_error_over_the_cells": 0.02, "by_cell_at_300_k_w_per_m_k": {"1": 0.8, "2": 0.735, "3": 0.752, "4": 0.738}, "thermal_diffusivity_at_300_k_mm2_per_s": 0.394, "by_temperature_w_per_m_k": {"100 K": 0.395, "150 K": 0.552, "200 K": 0.651, "250 K": 0.714, "300 K": 0.756, "400 K": 0.806, "500 K": 0.833, "600 K": 0.849}, "notes_on_the_results": {"cautions": ["In every cell, halving or doubling the Gaussian changes the value at 100 K by 13 to 18%."]}}, "minimum_thermal_conductivity": {"method": "Cahill and Pohl's formula, for comparison, with the speeds of sound from Voigt's averages of VASP's r²SCAN+rVV10 elastic constants. For those a learned potential proposed how the ions follow a strain.", "known_error": "For 17 films, the value at 300 K was a median 0.75 of the measured one, and 0.55 to 1.5 for eight in ten. It told them apart no better than one constant does.", "longitudinal_and_transverse_speeds_km_per_s": [8.26, 4.8], "at_300_k_w_per_m_k": 1.3, "at_high_temperature_w_per_m_k": 1.8}, "thermodynamics": {"method": "Our harmonic sums over the same r²SCAN+rVV10 modes of our DFT code, at constant volume.", "known_error": "They weren't checked against measurements. They leave out anharmonicity, expansion, the glass transition and the configurational entropy.", "heat_capacity_j_per_g_k": {"100 K": 0.248, "150 K": 0.42, "200 K": 0.565, "250 K": 0.682, "300 K": 0.775, "400 K": 0.905, "500 K": 0.989, "600 K": 1.04}, "vibrational_entropy_at_300_k_j_per_k_and_mole_of_atoms": 13.4, "zero_point_energy_mev_per_atom": 111.0}, "vibrations": {"method": "Our sums over the same harmonic r²SCAN+rVV10 modes and Allen–Feldman diffusivities of our DFT code, with the cells pooled. A participation ratio is 1 where all atoms share a mode's energy equally.", "known_error": "They weren't checked against measurements. In four cells of various glasses, VASP's wavenumbers agreed within about 5 cm⁻¹ (root mean square). So small a cell describes the lowest band poorly, and overstates a localised mode's participation ratio.", "columns": ["per cent of the modes", "their mean diffusivity in mm²/s", "per cent of the conductivity at 300 K", "their mean participation ratio at Γ", "per cent of the infrared intensity at Γ, by the Born charges of cell 1"], "by_wavenumber_per_cm": {"0 to 200": [15.8, 0.761, 47.9, 0.35, 1.2], "200 to 400": [26.7, 0.422, 39.5, 0.39, 5.4], "400 to 600": [21.7, 0.169, 10.1, 0.26, 6.7], "600 to 800": [16.0, 0.07, 1.9, 0.13, 45.3], "800 to 1000": [9.5, 0.046, 0.5, 0.08, 30.3], "1000 to 1200": [3.3, 0.006, 0.0, 0.04, 4.0], "1200 to 1400": [1.2, 0.001, 0.0, 0.03, 0.0], "1400 to 1600": [0.6, 0.0, 0.0, 0.02, 0.0], "1600 to 1800": [0.1, 0.0, 0.0, 0.02, 0.0], "1800 to 2000": [0.2, 0.0, 0.0, 0.01, 1.9], "2000 to 2200": [1.7, 0.002, 0.0, 0.01, 3.1], "2200 to 2400": [1.0, 0.001, 0.0, 0.01, 2.2], "2800 to 3000": [0.7, 0.0, 0.0, 0.01, 0.0], "3000 to 3200": [1.4, 0.001, 0.0, 0.01, 0.0], "3200 to 3400": [0.1, 0.0, 0.0, 0.01, 0.0]}}, "notes_on_the_results": {"remarks": ["2 of the 6 melts ended with crystallites or stacked layers, and are left out."]}, "run_times": ["r²SCAN+rVV10 relaxation, perturbation theory with a field and Allen–Feldman sums in our DFT code (114 atoms): 980 s on 16 vCPUs (AMD EPYC).", "r²SCAN+rVV10 relaxation, perturbation theory and Allen–Feldman sums in our DFT code, 3 runs (112 to 114 atoms): 616 to 692 s each on 16 vCPUs (AMD EPYC)."]}